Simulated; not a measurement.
{"formula": "SrScCu10", "space_group": "Pmmm", "property": "relaxed structure and formation energy", "method": {"name": "r²SCAN", "program": "dft", "known_error": "On alloys and other crystals with few anions or none in our tests, it missed measured formation enthalpies by 0.05 eV per atom and volumes by 1.5% on average. Its competing phases and elements may have used any of our builds. Put on one zero, their energies agreed within 0.13 meV per atom in nine of ten, but about one magnetic run in fifty ended in another state."}, "notes": ["A learned potential took the relaxation's first steps, and DFT finished it. No distortion of lower symmetry was looked for, except any that an order of spins or orbitals brings, so the crystal may be unstable against one.", "The hull is built from a list of measured and predicted phases of these elements, in the same method. Most of those were relaxed by a learned potential and then loosely by DFT, which in a few left the potential's cell as it was.", "In our tests the cohesive energies of 22 transition metals missed by 0.4 eV per atom on average, and a compound carries its elements' errors in proportion.", "The states at the Fermi level are averaged over about 0.1 eV.", "A label such as Cu1 counts that element's sites, in the structure's order.", "The formation energy is relative to fcc Sr (ferromagnetic in r²SCAN, unlike the real metal; the moments lower that metal by about 8 meV per Sr atom), hcp Sc (ferromagnetic in r²SCAN, unlike the real metal; the moments lower that metal by about 40 meV per Sc atom) and fcc Cu.", "Our list of phases has no other structure of this formula, so none was compared."], "values": {"formation_energy_eV_per_atom": -0.085, "energy_above_hull_meV_per_atom": 24, "cohesive_energy_eV_per_atom": 3.82, "band_gap_eV": 0.0, "states_at_fermi_level_per_eV_per_atom": 0.49, "unenhanced_sommerfeld_coefficient_mJ_per_K2_per_mol_of_atoms": 1.17, "density_g_per_cm3": 7.26, "volume_Å3_per_atom": 14.65, "magnetic_order": "none", "dimensions_of_bonding": 3, "is_polar": false, "nearest_neighbours_Å": {"Cu–Cu": 2.42, "Sc–Cu": 2.75, "Sr–Cu": 2.98}, "neighbours": {"Sr": "18 Cu at 2.98 to 3.31 Å", "Sc": "18 Cu at 2.75 to 3.21 Å", "Cu1": "8 Cu (4 at 2.42 and 4 at 2.43 Å) and 4 Sc at 3.21 Å [distorted icosahedron]", "Cu2": "8 Cu (4 at 2.57 and 4 at 2.60 Å) and 4 Sr at 3.21 Å [distorted icosahedron]", "Cu3": "9 Cu at 2.42 to 2.87 Å, 2 Sc at 2.85 Å and 1 Sr at 3.01 Å", "Cu4": "8 Cu (4 at 2.45, 2 at 2.57 and 2 at 2.87 Å), 1 Sc at 2.75 Å and 2 Sr at 2.98 Å", "Cu5": "8 Cu at 2.43 to 2.60 Å, 2 Sc at 3.13 Å and 2 Sr at 3.31 Å [icosahedron]"}, "lowest_mixture_of_other_formulas": [{"formula": "SrCu13", "space_group": "Fm-3c", "share_of_atoms": 0.408, "formation_energy_eV_per_atom": -0.031, "structure_is_by_analogy": true}, {"formula": "Sc2Cu7", "space_group": "C2/m", "share_of_atoms": 0.375, "formation_energy_eV_per_atom": -0.219, "structure_is_from": "our own calculations"}, {"formula": "SrCu3", "space_group": "R-3m", "share_of_atoms": 0.217, "formation_energy_eV_per_atom": -0.062, "structure_is_from": "OQMD"}], "energy_above_that_mixture_meV_per_atom": 24}, "structure": {"cell": {"a": 4.021, "b": 5.011, "c": 8.723}, "sites": [["Sr", "1a", 0, 0, 0], ["Sc", "1g", 0, 0.5, 0.5], ["Cu", "1d", 0.5, 0, 0.5], ["Cu", "1f", 0.5, 0.5, 0], ["Cu", "2q", 0, 0, 0.3449], ["Cu", "2r", 0, 0.5, 0.1843], ["Cu", "4v", 0.5, 0.2574, 0.2633]], "relaxed_in": "r²SCAN", "before_relaxation": {"source": "a calculated one from the Alexandria database", "space_group": "Pmmm", "cell": {"a": 4.058, "b": 5.092, "c": 8.809}, "sites": [["Sr", "1a", 0, 0, 0], ["Sc", "1g", 0, 0.5, 0.5], ["Cu", "1d", 0.5, 0, 0.5], ["Cu", "1f", 0.5, 0.5, 0], ["Cu", "2q", 0, 0, 0.3447], ["Cu", "2r", 0, 0.5, 0.1846], ["Cu", "4v", 0.5, 0.2578, 0.2634]]}}, "notes_on_the_results": {"notes": ["The relaxed crystal is itself among the listed phases, one from Alexandria.", "No lower state came from starting with parallel or opposed spins."]}, "run_times": {"relaxation_and_ground_state": ["The learned potential PET-MAD, first guess at the structure, which DFT may not use (12 atoms): 9 s on 4 vCPUs (AMD EPYC).", "r²SCAN single point, 8 runs (12 atoms): from 12 s (192 k-points, light settings) to 35 s (504 k-points) on 4 vCPUs (AMD EPYC), summing to 2.6 min.", "r²SCAN single point, 5 runs (24 atoms, spin-polarised, light settings): from 18 s (108 k-points) to 24 s (96 k-points) on 16 vCPUs (AMD EPYC), summing to 1.7 min.", "r²SCAN relaxation, 2 runs (12 atoms, 4 steps): 11 s (210 k-points) and 22 s (504 k-points) on 16 vCPUs (AMD EPYC).", "r²SCAN single point with band energies (12 atoms, 252 k-points, bands at 236 k-points): 22 s on 16 vCPUs (AMD EPYC).", "Together these used 53 vCPU-minutes."]}}